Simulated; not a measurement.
{"property": "binding energies and charge levels of a defect pair", "host": "bulk 2H-WS₂", "formula": "WS2", "space_group": "P6_3/mmc", "defect": "C on a site of S next to Mo on a site of W", "symbol": "C_S–Mo_W", "method": "The defects' values and the gaps are calculated by DFT, and not measured. The main ones are the hybrid HSE06's, with r²SCAN's beside them where those were obtained. The program is the DFT code, a plane-wave PAW code, at 420 eV, with one mean-value k-point in each supercell. In every functional the cell is held at the measured lattice, and the host's sites and the distances between them are r²SCAN's. At each charge r²SCAN relaxed many starts in the small cell (sites, bonds made or broken, spins and random moves), and the best of those in the main cell. HSE06 then relaxed the best few at the charges that might be stable, with further starts where a carrier might settle on one atom. Charged cells have Kumagai and Oba's correction (Phys. Rev. B 89, 195205), by our own code, with the static permittivity. Band edges are the perfect crystal's in the same functional, a hybrid's from a coarse mesh plus r²SCAN's change to a fine one, and they aren't shifted to the measured gap. As a check of the size, r²SCAN's lowest structures were relaxed again in the large cell. There is no spin–orbit coupling, dispersion term or vibrational energy. Each run's spin is collinear and fixed. Open shells with no net spin were tried only on dangling bonds in a covalent crystal, or where some moments had turned over by themselves. Holes on separate anions were mostly tried only with parallel spins, so their net spin is undecided.", "known_error": "Against 60 measured levels of pairs, most of them in Si and none a deep one in an oxide, this method's HSE06 missed by 0.09 eV on average and by at most 0.42, so close levels or spins may be in the wrong order, and 14 of the 60 came out metastable or at or beyond a band's edge. Against 18 measured binding energies HSE06 missed by 0.21 eV on average and by at most 0.74, nearly always binding too strongly. Other functionals' values weren't checked against measurements. Levels in wide-gap oxides and nitrides are probably less sure, since they move with the share of exact exchange. The large cell moved about 95% of r²SCAN's levels and bindings by 0.09 eV or less, though it tends to move a layered host's further. Searching 61 defects again, with three times the random moves, found a lower state in HSE06 for 5 of them, by 0.2 to 0.5 eV, and at 7 of 183 stable charges.", "definitions": "The two parts are nearest neighbours of their kinds of site, and an interstitial lies beside its partner or on an atom beside it. A binding energy is the separate parts' energy less the pair's, so it's positive where they attract. At a fixed charge the parts share it in the cheapest way that their counted states allow, which may leave a hole (h⁺) or an electron (e⁻) to the crystal. At a given Fermi level each has its own stable charge, and electrons come and go at that level. A neutral defect is the lowest of its neutral state and its charged ones with their carriers given to the crystal, at the band's edge or self-trapped. Each charge has the lowest sites, shape and spin that were found for it, so a level may join states on unlike sites. Levels are thermodynamic. Stable charges, structures and unlabelled values are HSE06's. A level at or just beyond an edge is of a localised state, and may lie inside the real gap, above all where HSE06's is too narrow. Another functional's values are for the same charges, from its own valence band, and may lie outside its own gap. They're left out where no such state was obtained in it, or its lowest isn't counted. A state isn't counted if a carrier has over 30% of its weight spread on the far half of the atoms, so shallow, hydrogen-like levels are missing, and such a donor or acceptor shows as charged across the gap. Nor is one in which the host breaks down at an extreme charge, by joining its anions with more holes than the parts bring or by further atoms leaving their sites, though most that have a milder charge's shape do count, as do most pairs with v_O at +2. Such states weren't searched in full. A state's energy is its cell's less the perfect cell's, with its electrons exchanged at the valence band's top and no reservoir for its atoms. Its nearest atoms are in Å from its middle. An atom's moment is the spin in its share of the cell, which can be a neighbour's dangling bond's. A small v is a vacancy.", "notes_with_values_in_HSE06_unless_they_name_another_method": [], "band_gap_eV": {"HSE06": 1.51, "r2SCAN": 1.09}, "binding_energies": {"at_fixed_charge": [{"reaction": "C_S(0) + Mo_W(0) → C_S–Mo_W(0)", "binding_eV": {"HSE06": -0.02, "r2SCAN": -0.03, "r2SCAN_in_the_large_cell": -0.04}}, {"reaction": "C_S(-1) + Mo_W(0) → C_S–Mo_W(-1)", "binding_eV": {"HSE06": -0.04, "r2SCAN": -0.05, "r2SCAN_in_the_large_cell": -0.04}}, {"reaction": "C_S(-2) + Mo_W(0) → C_S–Mo_W(-2)", "binding_eV": {"HSE06": -0.07, "r2SCAN": -0.07, "r2SCAN_in_the_large_cell": -0.03}}], "by_fermi_level_in_HSE06": [{"fermi_level": "the valence band's top", "reaction": "C_S(0) + Mo_W(0) → C_S–Mo_W(0)", "binding_eV": {"HSE06": -0.02}}, {"fermi_level": "mid-gap", "reaction": "C_S(-1) + Mo_W(0) → C_S–Mo_W(-1)", "binding_eV": {"HSE06": -0.04}}, {"fermi_level": "the conduction band's bottom", "reaction": "C_S(-2) + Mo_W(0) → C_S–Mo_W(-2)", "binding_eV": {"HSE06": -0.07}}], "between_neutral_defects_in_HSE06": {"binding_eV": {"HSE06": -0.02}, "with_their_carriers_in_the_crystal": []}, "further_apart_in_r2SCAN": {"charge": -2, "about": "Some pairings beyond nearest neighbours, on the nearest pair's kinds of site, each relaxed once at its spin, with no search. A negative energy means that it's bound more strongly.", "pairings": [{"sites_apart_Å": 3.96, "energy_above_the_nearest_pair_eV": {"r2SCAN": -0.08}}, {"sites_apart_Å": 4.6, "energy_above_the_nearest_pair_eV": {"r2SCAN": -0.05}}, {"sites_apart_Å": 5.06, "energy_above_the_nearest_pair_eV": {"r2SCAN": -0.08}}, {"sites_apart_Å": 5.06, "energy_above_the_nearest_pair_eV": {"r2SCAN": -0.05}}]}}, "stable_charges_in_HSE06": [0, -1, -2], "charge_transition_levels": [{"transition": "(0/-1)", "above_valence_band_eV": {"HSE06": 0.55, "r2SCAN": 0.35, "r2SCAN_in_the_large_cell": 0.33}, "below_conduction_band_in_HSE06_eV": 0.96}, {"transition": "(-1/-2)", "above_valence_band_eV": {"HSE06": 1.46, "r2SCAN": 1.16, "r2SCAN_in_the_large_cell": 1.1}, "below_conduction_band_in_HSE06_eV": 0.05}], "parts_alone": {"C_S": {"stable_charges_in_HSE06": [0, -1, -2], "charge_transition_levels": [{"transition": "(0/-1)", "above_valence_band_eV": {"HSE06": 0.53, "r2SCAN": 0.34, "r2SCAN_in_the_large_cell": 0.33}, "below_conduction_band_in_HSE06_eV": 0.98}, {"transition": "(-1/-2)", "above_valence_band_eV": {"HSE06": 1.42, "r2SCAN": 1.13, "r2SCAN_in_the_large_cell": 1.1}, "below_conduction_band_in_HSE06_eV": 0.08}]}, "Mo_W": {"stable_charges_in_HSE06": [0], "charge_transition_levels": []}}, "states": [{"method": "HSE06", "charge": 0, "stable_for_fermi_levels_eV": [0.0, 0.55], "net_spin_μB": 0, "structure": "One C lies 0.68 Å from a 3-fold site of S, with 1 Mo at 2.01 Å, 2 W at 2.01 Å and 1 S at 2.55 Å. One Mo lies on a 6-fold site of W, with 1 C at 2.01 Å, 5 S at 2.40 to 2.42 Å and 2 W at 3.09 Å. Those two atoms are 2.01 Å apart.", "energy_eV": {"HSE06": 6083.062}, "of_which_Kumagai_Oba_correction_eV": 0, "nearest_atoms": ["C 0.00 -0.89 -0.46", "Mo 0.00 0.89 0.46", "W 1.55 -1.78 0.46", "W -1.55 -1.78 0.46", "S -1.59 1.85 1.98", "S 1.59 1.85 1.98", "S -1.57 1.81 -1.12", "S 1.57 1.81 -1.11", "S 0.00 -0.89 2.09", "W -3.16 0.94 0.43", "W 3.16 0.94 0.43", "W -1.59 3.64 0.42", "W 1.58 3.65 0.42", "S -1.55 -3.60 -1.12", "S 1.55 -3.60 -1.12", "S 3.12 -0.88 -1.12", "S -3.12 -0.88 -1.12"]}, {"method": "HSE06", "charge": -1, "stable_for_fermi_levels_eV": [0.55, 1.46], "net_spin_μB": 1, "structure": "One C lies 0.56 Å from a 3-fold site of S, with 2 W at 2.04 Å and 1 Mo at 2.05 Å. One Mo lies on a 6-fold site of W, with 1 C at 2.05 Å, 5 S at 2.40 Å and 2 W at 3.05 Å. Those two atoms are 2.05 Å apart. Its largest moments, in μB, are 0.56 on C.", "energy_eV": {"HSE06": 6083.607}, "of_which_Kumagai_Oba_correction_eV": 0.232, "nearest_atoms": ["C 0.00 -0.88 -0.52", "Mo 0.00 0.88 0.52", "W 1.52 -1.76 0.52", "W -1.52 -1.76 0.52", "S -1.58 1.85 2.04", "S 1.59 1.85 2.04", "S 1.55 1.81 -1.06", "S -1.55 1.81 -1.06", "S 0.00 -0.88 2.16", "S -1.55 -3.57 -1.06", "W -3.15 0.94 0.48", "S -3.11 -0.88 -1.06", "S 3.11 -0.88 -1.06", "W 3.15 0.94 0.48", "S 1.56 -3.57 -1.06", "W 1.58 3.66 0.48", "W -1.58 3.66 0.48"]}, {"method": "HSE06", "charge": -2, "stable_for_fermi_levels_eV": [1.46, 1.51], "net_spin_μB": 0, "structure": "One C lies 0.50 Å from a 3-fold site of S, with 1 Mo at 2.02 Å and 2 W at 2.02 Å. One Mo lies on a 6-fold site of W, with 1 C at 2.02 Å, 5 S at 2.41 Å and 2 W at 2.97 Å. Those two atoms are 2.02 Å apart.", "energy_eV": {"HSE06": 6085.065}, "of_which_Kumagai_Oba_correction_eV": 0.762, "nearest_atoms": ["C 0.00 -0.86 -0.54", "Mo 0.00 0.86 0.54", "W 1.48 -1.72 0.53", "W -1.48 -1.71 0.53", "S 0.00 -0.86 2.23", "S 1.57 1.87 2.07", "S 1.55 1.84 -1.03", "S -1.57 1.87 2.07", "S -1.55 1.84 -1.03", "W -3.14 0.96 0.52", "W 3.14 0.96 0.51", "S -3.11 -0.87 -1.03", "S -1.57 -3.54 -1.03", "S 3.11 -0.87 -1.03", "S 1.57 -3.55 -1.03", "W 1.57 3.69 0.51", "W -1.58 3.70 0.51"]}], "search": {"charges_tried": [-4, -3, -2, -1, 0, 1, 2], "r2SCAN_relaxations_in_the_small_cell": 238, "r2SCAN_relaxations_in_the_main_cell": 10, "HSE06_relaxations": 5}, "host_crystal": {"lattice": "measured (Schutte et al., Journal of Solid State Chemistry, 1987, doi:10.1016/0022-4596(87)90057-0), with the atoms relaxed in r²SCAN", "primitive_cell_Å": ["3.1530 0.0000 0.0000", "-1.5765 2.7306 0.0000", "0.0000 0.0000 12.3230"], "atoms_Å": ["W 0.0000 1.8204 3.0808", "W 1.5765 0.9102 9.2423", "S 0.0000 1.8204 7.6779", "S 1.5765 0.9102 4.6451", "S 1.5765 0.9102 1.5164", "S 0.0000 1.8204 10.8066"], "static_permittivity_in_r2SCAN_xx_yy_zz": [13.4, 13.4, 5.8], "supercells": {"small": {"atoms": 72, "nearest_image_Å": 10.9}, "main": {"atoms": 120, "nearest_image_Å": 12.6, "matrix": [[0, -4, 0], [1, 0, 1], [-5, -3, 0]], "k_point": [0.23, 0.27, 0.25]}, "large": {"atoms": 240, "nearest_image_Å": 17.6}}}, "run_times": ["search of many r²SCAN relaxations, four at a time, in the small cell, 10 runs (72 atoms): 547 to 1,634 s each on 16 vCPUs (AMD EPYC, Intel Xeon).", "r²SCAN relaxation, in the main cell, 17 runs: 48 to 207 s each on 8 vCPUs (AMD EPYC, Intel Xeon).", "HSE06 band edges, in the primitive cell (6 atoms): 13 s on 32 vCPUs (AMD EPYC).", "r²SCAN band edges, in the primitive cell, 2 runs (6 atoms): 6 to 11 s each on 32 vCPUs (AMD EPYC).", "HSE06 relaxation, in the main cell, 6 runs: 6 to 13 s each on one H100.", "r²SCAN relaxation, in the large cell, 4 runs: 4 to 8 s each on one H100."]}